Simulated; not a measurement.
{"step": "Si3H8* → SiH3SiHSiH3* + H*", "covered_by": "Cl*, 10 in the cell, or 8.1 a nm²", "face": "tetragonal MoSi₂(112)", "about": "Part of a network of reactions for the thermal atomic layer deposition of MoSi2 on itself. The slab was cut from the crystal at rev-vdW-DF2's lattice (a = 3.215, c = 7.867 Å), and is 8.3 Å thick, with its lowest 57% of atoms held and Si outermost. In rev-vdW-DF2 it had the lowest surface energy of 19 endings of 9 low-index faces that aren't polar, each in its smallest cell, at chemical potentials midway between those of the film's equilibria with its two neighbouring solids. In rev-vdW-DF2's tests of this slab with Cl, CO and an adatom, a finer k-mesh than the energies' moved an energy of adsorption by up to 0.02 eV (1.8%), a wider cell (where the site was the same) by 0.03 eV (2.3%), and more held layers by 0.09 eV (7.4%), where the percentages are of those energies' mean size. Its outer atoms shift off their symmetric places, in patterns that lie within 0.02 eV a cell of one another. The film is taken to be this form of the crystal, though it may grow in another, or be amorphous.", "method": "Plane-wave PAW DFT in our DFT code. rev-vdW-DF2 made the structures and vibrations, from starts that learned potentials proposed, and r²SCAN+rVV10, optB88-vdW and RPBE are single points on those structures. optB88-vdW is close kin to rev-vdW-DF2, so their agreement shows little. RPBE has no dispersion, so it binds large fragments too weakly, to the slab and to each other. A star marks what is adsorbed. Energies are electronic, with no zero-point energy unless they say so. PET-MAD ran with D3 dispersion. The slab is Mo24Si60, with its lowest 48 atoms held, in a cell of 1.24 nm² by 27.5 Å, with a dipole correction. Its k-mesh is 2×2 shifted for structures and 3×3 for energies, which are extrapolated from a Gaussian smearing of 0.2 eV. Each energy had a search for lower electronic states. rev-vdW-DF2's also tested for a magnet, and the other methods have spin only where it found one. In a bond or a structure the slab's atoms are marked (s) and the layer's (l), and z is from the slab's highest atom under the layer alone. Atoms count as bonded within 1.22 times the sum of their covalent radii plus 0.1 Å, and hollows of different stacking aren't told apart. Wavenumbers are with the slab held still, so by the reduced mass the stretch of a bond to one of its atoms is too low, by up to about half where that atom is much the lighter. The layer is held still too, so the stretch of a heavy atom's bond to one of its light atoms can be several times too low. The layer's copies are spectators, and whatever the equation names is added to them. Every structure has that same count, which stay whole on the slab but are arranged anew, and its energy is taken against the layer alone, as its own search arranged it, which needn't be the lowest way. What is added can squeeze the spectators into the rest of a small cell, which can cost more than on a wide face at this coverage. Only a metal atom that is added, bare or in a complex, may bond to spectators, and not if one of its ligands is their like. Any other bond to one counts as another species, and so as another step. Whether such a layer would form, or last at a process's temperature, isn't tested here. Each reactant and product is at its lowest found, in a cell of its own with the whole layer. But Si3H8* was sought by landing the free molecule, so a lower form may lie behind a barrier. A path may pass through such a form, and the values still count from the given one.", "the_layer_alone_in_rev-vdW-DF2": {"copies_by_their_bonds": {"Cl to 1 Si": 7, "Cl to 1 Mo and 1 Si": 3}, "it_rebuilds_the_face": "It moves atoms of the slab by up to about 1.3 Å."}, "search": "The learned potential PET-MAD began 18 scans and 40 guesses with the bonds half made, tried tops in 112 further arrangements of the spectators, and refined the lowest. DFT tried 2 of its lowest paths, and a lower one may exist. Moves between sites, of the spectators too, are taken to be faster than the step.", "known_errors": ["Against 15 barriers of small molecules on Ru, Rh, Ir and NiAl, derived from measurements (three are those of functionals that match molecular beams, one of them RPBE), the mean absolute error was 0.41 eV (46% of the mean size) in rev-vdW-DF2, 0.50 (55%) in r²SCAN+rVV10, 0.35 (39%) in optB88-vdW and 0.16 (18%) in RPBE. On average rev-vdW-DF2 put the 7 from the gas 0.56 eV (77%) too low, the 5 splittings on the surface 0.29 eV (31%) too low and the 3 recombinations 0.28 eV (22%) too high. In rev-vdW-DF2, 29 differences between them of over 0.2 eV (0.87 on average) were 58% off, and 86% had the right sign. So rev-vdW-DF2 missed our pass mark (0.2 eV and 25%, with differences under 50% off and 85% right in sign). RPBE met it. Trends between faces are barely tested. No measured case had a halogen, a precursor or a large ligand, or was on Mo or a silicide.", "That check is of clean faces. Among spectators only two values were checked, water's binding among O on Ru and CO's barrier to burning among O on Rh (with 0.44 of a layer, against the measured 0.5), and the mean absolute error was 0.18 eV (20% of the mean size) in rev-vdW-DF2, 0.33 (37%) in r²SCAN+rVV10, 0.18 (21%) in optB88-vdW and 0.27 (30%) in RPBE. These are too few for a pass.", "A lower arrangement may exist. A fragment that is no step's reactant has seldom had such a start.", "Of 161 random states and tops on covered faces, a search twice as long from another seed found one lower by over 0.1 eV for 29 (18%), by 1.12 eV at most, and only a higher one for 25. It found one for 1 of the 2 that had none.", "In 14 random cases with no spin in the narrower cells, VASP's r²SCAN+rVV10 gave the saddles' heights over their two ends within 0.008 eV of this program's on average (1.0% of their mean size), and 0.04 eV at worst."], "outcome": "The top is a saddle that was converged on DFT's forces, with a negative curvature along its mode. DFT relaxations from its two sides gave the structures before and after it. Those could stop at 0.05 eV/Å, so either may be a shelf and no true minimum.", "top_above_the_reactants_eV": {"covered": {"rev-vdW-DF2": 1.88, "r²SCAN+rVV10": 2.03, "optB88-vdW": 2.01, "RPBE": 2.55, "range": "0.67 eV, 32% of their mean size (0.15 eV without RPBE)"}, "clean": {"rev-vdW-DF2": 0.38, "r²SCAN+rVV10": 0.33, "optB88-vdW": 0.46, "RPBE": 0.43}}, "top_above_the_free_molecule_eV": {"covered": {"rev-vdW-DF2": 1.39, "r²SCAN+rVV10": 1.53, "optB88-vdW": 1.34, "RPBE": 3.03, "range": "1.69 eV, 93% of their mean size (0.19 eV without RPBE)", "signs": "agree"}, "clean": {"rev-vdW-DF2": -0.16, "r²SCAN+rVV10": -0.19, "optB88-vdW": -0.18, "RPBE": 0.7}}, "top_above_the_products_eV": {"covered": {"rev-vdW-DF2": 2.06, "r²SCAN+rVV10": 2.16, "optB88-vdW": 2.17, "RPBE": 2.25, "range": "0.19 eV, 9% of their mean size (0.11 eV without RPBE)"}, "clean": {"rev-vdW-DF2": 1.6, "r²SCAN+rVV10": 1.71, "optB88-vdW": 1.67, "RPBE": 1.65}}, "reaction_energy_eV": {"covered": {"rev-vdW-DF2": -0.18, "r²SCAN+rVV10": -0.13, "optB88-vdW": -0.16, "RPBE": 0.3, "range": "0.48 eV, 249% of their mean size (0.05 eV without RPBE)", "signs": "differ, but only by RPBE's"}, "clean": {"rev-vdW-DF2": -1.22, "r²SCAN+rVV10": -1.37, "optB88-vdW": -1.2, "RPBE": -1.22}}, "rise_of_the_top_from_the_clean_face_eV": {"rev-vdW-DF2": 1.56, "r²SCAN+rVV10": 1.73, "optB88-vdW": 1.53, "RPBE": 2.33, "range": "0.80 eV, 45% of their mean size (0.20 eV without RPBE)", "signs": "agree"}, "rates": {"about": "By transition-state theory, at kT/h over the highest in free energy of the top and the two sides, with no tunnelling, diffusion or count of equivalent paths. Where two fragments meet, a constant is per site, and is to be multiplied by both coverages. The adsorbate's atoms vibrate harmonically on a rigid slab, with imaginary modes and those under 50 cm⁻¹ raised to that, which understates the entropy of what is loosely bound. They leave out the layer's own vibrations and the entropy of its arrangements.", "°C": [200, 300, 400], "forward": {"rev-vdW-DF2_zero_point_change_to_the_top_eV": -0.09, "rev-vdW-DF2_prefactor_over_the_top_at_300_°C_per_s": "4.6e+11", "log10_rate_constant_per_s": {"rev-vdW-DF2": [-7.5, -4.1, -1.7], "r²SCAN+rVV10": [-9.0, -5.4, -2.8], "optB88-vdW": [-8.9, -5.3, -2.7], "RPBE": [-14.6, -10.0, -6.7], "range": [7.1, 5.9, 5.0], "range_without_RPBE": [1.5, 1.3, 1.1]}}, "backward": {"rev-vdW-DF2_zero_point_change_to_the_top_eV": -0.08, "rev-vdW-DF2_prefactor_over_the_top_at_300_°C_per_s": "3.5e+12", "log10_rate_constant_per_s": {"rev-vdW-DF2": [-8.6, -4.9, -2.3], "r²SCAN+rVV10": [-9.7, -5.8, -3.0], "optB88-vdW": [-9.8, -5.9, -3.1], "RPBE": [-10.7, -6.6, -3.7], "range": [2.1, 1.7, 1.4], "range_without_RPBE": [1.2, 1.0, 0.8]}}, "from_the_gas": {"about": "Of an ideal gas that is trapped at every collision, and then either leaves or takes this step, on 15 sites a nm². It assumes a free way to where the path begins, which may be a ready hole in the layer, so the real chance may be orders of magnitude lower.", "collisions_per_site_and_s_at_10_Pa": [8400.0, 7600.0, 7000.0], "log10_chance_per_collision_if_the_way_in_is_free": {"rev-vdW-DF2": [-20.0, -17.3, -15.4], "r²SCAN+rVV10": [-21.5, -18.6, -16.5], "optB88-vdW": [-19.5, -16.9, -15.1], "RPBE": [-37.5, -31.7, -27.7], "range": [18.0, 14.8, 12.6], "range_without_RPBE": [2.0, 1.7, 1.4]}}}, "in_rev-vdW-DF2": {"apart": {"Si3H8*": "it lies clear of the slab", "H*": "H to 1 Mo and 1 Si", "SiH3SiHSiH3*": "Si to 1 Si"}, "along_the_path": {"before": {"eV_against_the_top_on_the_structures_mesh": -1.03, "parting_Si5–H7_Å": 1.56, "bonded": "no bond to the slab"}, "top": {"eV_against_the_top_on_the_structures_mesh": 0.0, "parting_Si5–H7_Å": 1.96, "bonded": "Si to 1 Si; H to 1 Si"}, "after": {"eV_against_the_top_on_the_structures_mesh": -0.73, "parting_Si5–H7_Å": 3.55, "bonded": "Si to 1 Si; H to 2 Si"}}, "at_the_top": {"bonds_to_the_slab_Å": {"Si5–Si(s)": [2.62], "H7–Si(s)": [1.77]}, "own_bonds_Å": {"Si1–H2": 1.49, "Si1–H3": 1.49, "Si1–H4": 1.5, "Si1–Si5": 2.37, "Si5–H6": 1.5, "Si5–Si8": 2.36, "Si8–H9": 1.49, "Si8–H10": 1.5, "Si8–H11": 1.49}, "bader_charge_e": -0.06, "bader_charges_e": {"Si1": 2.05, "Si5": 0.65, "Si8": 2.05}, "work_function_eV": {"the_layer_alone": 5.7, "with_it": 5.46}, "wavenumbers_cm-1": "889i 73 86 92 99 128 150 161 186 290 392 413 452 480 491 540 562 629 657 821 850 901 906 917 922 1082 2111 2126 2143 2161 2172 2185 2213", "to_the_nearest_spectators_Å": ["H3–Cl(l) 2.73", "Si8–Cl(l) 3.19", "Si1–Cl(l) 3.41"], "structure_Å": "Si1 0.00 0.00 2.89; H2 0.02 -1.28 3.66; H3 -1.12 0.02 1.91; H4 -0.16 1.14 3.85; Si5 2.13 0.31 1.90; H6 2.94 -0.91 2.18; H7 1.29 0.85 0.21; Si8 3.01 2.04 3.24; H9 2.16 3.26 3.18; H10 2.88 1.43 4.61; H11 4.43 2.40 3.00; Si(s) 2.50 -0.10 -0.66; Cl(l) -3.18 0.75 0.28; Cl(l) 3.48 2.91 0.20; Cl(l) -0.20 3.04 1.36"}}, "notes": ["In RPBE the reactant lies above the free molecule at this structure, so barriers and rates from that state mean little there."], "notes_on_the_results": {"doubts": ["Si3H8*, with the layer, moves an atom of the slab by about 1.36 Å, so it doesn't simply lie on the face as that was cut.", "H*, with the layer, moves an atom of the slab by about 1.33 Å, so it doesn't simply lie on the face as that was cut.", "SiH3SiHSiH3*, with the layer, moves an atom of the slab by about 1.9 Å, so it doesn't simply lie on the face as that was cut.", "The top, with the layer, moves an atom of the slab by about 1.39 Å, so it doesn't simply lie on the face as that was cut."]}, "run_times": ["a search for a fragment's layers with the learned potential PET-MAD (102 atoms): 1,778 s on 16 vCPUs (AMD EPYC).", "anneals by molecular dynamics, and relaxations with a learned potential, and not DFT (94 atoms): 93 s on one shared H100.", "relaxations with a learned potential, and not DFT (94 atoms): 1 s on one shared H100.", "rev-vdW-DF2 relaxation of a slab in our DFT code, 5 runs (94 atoms): 45 to 332 s each on 16 vCPUs (AMD EPYC, Intel Xeon).", "rev-vdW-DF2 single point on a slab in our DFT code, with a search for lower electronic states, 4 runs (94 to 105 atoms): 84 to 500 s each on 16 vCPUs (AMD EPYC, Intel Xeon).", "a search for a fragment's poses with the learned potential PET-MAD (95 atoms): 628 s on 16 vCPUs (AMD EPYC).", "a search for a step's saddles with the learned potential PET-MAD, 2 runs (95 to 105 atoms): 1,025 to 1,981 s each on 16 vCPUs (AMD EPYC).", "a search for a fragment's poses among spectators with the learned potential PET-MAD (105 atoms): 657 s on 16 vCPUs (AMD EPYC).", "rev-vdW-DF2 search for a saddle and its ends in our DFT code, with the learned potential PET-MAD choosing the steps (105 atoms): 682 s on 16 vCPUs (AMD EPYC).", "r²SCAN+rVV10 single point on a slab in our DFT code, with a search for lower electronic states, 2 runs (94 to 105 atoms): 173 to 399 s each on 16 vCPUs (Intel Xeon).", "optB88-vdW single point on a slab in our DFT code, with a search for lower electronic states, 2 runs (94 to 105 atoms): 60 to 85 s each on 16 vCPUs (Intel Xeon).", "RPBE single point on a slab in our DFT code, with a search for lower electronic states, 2 runs (94 to 105 atoms): 41 to 103 s each on 16 vCPUs (AMD EPYC, Intel Xeon).", "rev-vdW-DF2 force constants of an adsorbate by finite differences in our DFT code, 2 runs (105 atoms): 617 to 846 s each on 16 vCPUs (Intel Xeon)."]}